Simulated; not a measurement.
{"formula": "Cu4Au3Zn4", "space_group": "Immm", "property": "plasma frequency and Fermi velocity", "method": {"name": "r²SCAN", "program": "The DFT code and BoltzTraP2 26.3.1", "known_error": "In our tests on 28 metals, its plasma frequencies missed the measured ones by 13% in the median and were mostly too high, most of all in the magnets Fe and FeSn, at 1.7 and 2.6 times the measured."}, "notes": ["BoltzTraP2 interpolated the bands from 4682 irreducible k-points. The sums over the Fermi surface are at 300 K, without spin–orbit coupling. The plasma frequency is Drude's, unscreened. All electrons are taken to have one mean free path λ, which isn't calculated. Correlations that make electrons heavier are left out."], "values": {"plasma_frequency_eV": 8.16, "rms_fermi_velocity_1e5_m_per_s": 11.9, "resistivity_times_mean_free_path_1e-16_ohm_m2": 8.99, "lowest_plasma_frequency_eV": 7.37, "highest_plasma_frequency_eV": 8.68, "resistivity_times_mean_free_path_along_best_axis_1e-16_ohm_m2": 7.75, "resistivity_times_mean_free_path_along_worst_axis_1e-16_ohm_m2": 11.3}, "structure": {"cell": {"a": 2.923, "b": 3.319, "c": 31.482}, "sites": [["Cu", "4i", 0, 0, 0.0898], ["Cu", "4i", 0, 0, 0.2703], ["Au", "2a", 0, 0, 0], ["Au", "4i", 0, 0, 0.3605], ["Zn", "4i", 0, 0, 0.189], ["Zn", "4i", 0, 0, 0.4492]], "relaxed_in": "r²SCAN", "starting_structure": "a calculated one from the Alexandria database"}, "ground_state": {"method": "r²SCAN", "program": "dft", "energy_above_hull_meV_per_atom": 20, "magnetic_order": "none"}, "notes_on_the_results": {"notes": ["The plasma frequency is 8.68 eV along a, 8.37 along b and 7.37 along c, with a root mean square of 8.16. On their own k-mesh, these sums have 0.25 states per eV and atom at the Fermi level.", "The resistivity times λ is 7.75 × 10⁻¹⁶ Ω m² along a, 8.59 along b and 11.3 along c, with a harmonic mean of 8.99."]}, "run_times": {"this_property": ["r²SCAN single point with band energies, 14 runs (11 atoms, 320 k-points): from 13 s (bands at 108 k-points) to 52 s (bands at 937 k-points) on 16 vCPUs, summing to 7.7 min.", "BoltzTraP2, band interpolation and Boltzmann transport, 4 runs (11 atoms, 8 bands): from 15 s (108 irreducible k-points) to 27 s (1,637 irreducible k-points) on 4 vCPUs, summing to 77 s.", "BoltzTraP2, band interpolation and Boltzmann transport (11 atoms, 8 bands, 4,682 irreducible k-points): 84 s on 32 vCPUs (AMD EPYC).", "Together these used 2.9 vCPU-hours."]}}